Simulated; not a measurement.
{"formula": "BeSnAsP", "space_group": "I2_12_12_1", "property": "Seebeck coefficient against doping and temperature", "of": {"carriers": "holes"}, "method": {"name": "Boltzmann equation at a constant relaxation time, on HSE06's bands with spin–orbit coupling, as our own script fitted them to its levels and r²SCAN's", "program": "The DFT code and BoltzTraP2 26.3.1", "known_error": "In our tests on 16 doped crystals with gaps under 1 eV in r²SCAN, it missed 66 measured coefficients by 20 μV/K in the median, and nine in ten by under 70."}, "notes": ["BoltzTraP2 interpolated the bands from 422 k-points that symmetry leaves distinct, and misses further points near the edges by about 2 meV.", "Each mass is that of one parabolic band with as many holes and the same conductivity or Seebeck coefficient.", "The values without an axis are for grains of all orientations side by side.", "While one sign of carrier conducts, the coefficient depends on how the relaxation time changes with energy, and not on its length. The second set of values has scattering in proportion to the density of states, which in doped crystals missed measurements by more, nearly always falling short, and sometimes had the wrong sign.", "Doping only moves the Fermi level in the static crystal's bands, which is crude at 10²¹ per cm³. Phonon drag and polarons are left out, and whether the crystal can be so doped or so heated isn't calculated."], "caution": "Some of these results are doubtful; see the notes after them.", "values": {"net_doping_per_cm3": [1e+18, 1e+19, 1e+20, 1e+21], "seebeck_coefficient_microvolt_per_K": {"300 K": [346, 184, 95, 36], "600 K": [509, 321, 171, 70], "900 K": [602, 407, 231, 101]}, "seebeck_coefficient_with_scattering_by_density_of_states_microvolt_per_K": {"300 K": [248, 84, 34, 17], "600 K": [376, 190, 74, 32], "900 K": [464, 272, 120, 48]}, "seebeck_coefficient_by_axis_microvolt_per_K": {"a": {"300 K": [328, 166, 93, 35], "600 K": [494, 308, 169, 69], "900 K": [594, 400, 229, 100]}, "b": {"300 K": [362, 198, 97, 37], "600 K": [520, 330, 172, 70], "900 K": [606, 410, 232, 100]}, "c": {"300 K": [360, 195, 95, 38], "600 K": [517, 327, 172, 72], "900 K": [606, 411, 234, 102]}}, "conductivity_over_relaxation_time_1e18_per_ohm_m_s": {"300 K": [0.09, 0.81, 6.7, 59], "600 K": [0.073, 0.71, 6.5, 58], "900 K": [0.066, 0.66, 6.3, 57]}, "conductivity_over_relaxation_time_by_axis_1e18_per_ohm_m_s": {"a": {"300 K": [0.12, 0.99, 6.9, 62], "600 K": [0.084, 0.8, 6.9, 61], "900 K": [0.072, 0.71, 6.7, 60]}, "b": {"300 K": [0.079, 0.75, 7.0, 60], "600 K": [0.071, 0.71, 6.8, 59], "900 K": [0.067, 0.67, 6.5, 59]}, "c": {"300 K": [0.072, 0.68, 6.1, 54], "600 K": [0.063, 0.63, 5.9, 54], "900 K": [0.059, 0.59, 5.7, 53]}}, "undoped_seebeck_coefficient_microvolt_per_K": {"900 K": 3}, "undoped_seebeck_coefficient_with_scattering_by_density_of_states_microvolt_per_K": {"900 K": 297}, "undoped_seebeck_coefficient_by_axis_microvolt_per_K": {"a": {"900 K": -100}, "b": {"900 K": -157}, "c": {"900 K": 559}}, "undoped_conductivity_over_relaxation_time_1e18_per_ohm_m_s": {"900 K": 0.0017}, "undoped_conductivity_over_relaxation_time_by_axis_1e18_per_ohm_m_s": {"a": {"900 K": 0.0021}, "b": {"900 K": 0.0021}, "c": {"900 K": 0.00099}}, "undoped_carriers_of_each_sign_per_cm3": {"900 K": 1.3e+16}, "fermi_level_below_the_valence_band_top_eV": {"300 K": [-0.03, 0.04, 0.16, 0.44], "600 K": [-0.15, -0.02, 0.14, 0.43], "900 K": [-0.29, -0.11, 0.09, 0.42]}, "conductivity_mass_in_electron_masses": {"300 K": [0.31, 0.35, 0.42, 0.48], "600 K": [0.39, 0.4, 0.43, 0.48], "900 K": [0.43, 0.43, 0.45, 0.49]}, "seebeck_mass_in_electron_masses": {"300 K": [0.32, 0.39, 0.73, 1.2], "600 K": [0.56, 0.6, 0.8, 1.2], "900 K": [0.77, 0.79, 0.9, 1.2]}, "highest_power_factor_over_relaxation_time_1e10_W_per_m_K2_s": {"300 K": 7.9, "600 K": 29, "900 K": 58}, "doping_at_that_power_factor_per_cm3": {"300 K": 8e+20, "600 K": 9e+20, "900 K": 1e+21}, "seebeck_coefficient_at_that_power_factor_microvolt_per_K": {"300 K": 40, "600 K": 74, "900 K": 101}, "with_a_coefficient_of_at_least_100_microvolt_per_K": {"highest_power_factor_over_relaxation_time_1e10_W_per_m_K2_s": {"300 K": 5.7, "600 K": 27}, "doping_at_that_power_factor_per_cm3": {"300 K": 8e+19, "600 K": 4e+20}, "seebeck_coefficient_at_that_power_factor_microvolt_per_K": {"300 K": 101, "600 K": 101}}, "gap_of_these_bands_eV": 1.33}, "structure": {"cell": {"a": 5.509, "b": 5.508, "c": 11.087}, "sites": [["Be", "4c", 0, 0.25, 0.1321], ["Sn", "4c", 0, 0.25, 0.6268], ["As", "4b", 0.25, 0.443, 0], ["P", "4a", 0.2026, 0, 0.25]], "relaxed_in": "r²SCAN", "starting_structure": "a calculated one from the Open Quantum Materials Database"}, "ground_state": {"method": "r²SCAN", "program": "dft", "energy_above_hull_meV_per_atom": 8, "magnetic_order": "none"}, "notes_on_the_results": {"notes": ["The bands are r²SCAN's, corrected by a fit to HSE06's own levels at 56 k-points. Near the edges the fit misses a point that is left out of it by about 6 meV, on average.", "The bands have a gap of 1.33 eV, against a gap of 0.95 eV in r²SCAN with spin–orbit coupling.", "Within 0.3 eV of their top, the valence bands have maxima at Γ (one valley) and at Γ (one valley, 0.15 eV lower).", "The undoped values hang on the gap, and the coefficient above all on the assumption that electrons and holes have the same relaxation time. At 900 K they hold only for a perfect crystal, since a real one's defects can outnumber so few carriers. At 300 and 600 K the gap is too wide for the sums to give them.", "The highest power factor is sought among the dopings of 10¹⁷ to 10²¹ per cm³ that give the coefficient the carriers' own sign, and leave the Fermi level within 0.5 eV of the gap. At 900 K it is still rising at one of those limits. At 300 and 600 K its coefficient is under 100 μV/K in size, so the carriers' own conduction of heat would leave a poor thermoelectric.", "The remaining notes are on the crystal's structure and ground state.", "At its size, the gap in r²SCAN is typically 20 to 40% too narrow, by our tests, and can be under half the real one."]}, "run_times": {"this_property": ["r²SCAN+SOC single point with band energies, 8 runs (8 atoms, 128 k-points): from 13 s (bands at 6 k-points) to 39 s (bands at 171 k-points) on 16 vCPUs (AMD EPYC), summing to 3.0 min.", "Gaussian-process model of a hybrid's correction to the bands, 3 runs: 2 to 3 s each on 4 vCPUs (AMD EPYC), summing to 7 s.", "HSE06+SOC single point with band energies, 2 runs (8 atoms, 32 k-points, light settings): 2.8 min (bands at 20 k-points) and 3.1 min (bands at 25 k-points) on 16 vCPUs (AMD EPYC).", "BoltzTraP2, band interpolation and Boltzmann transport (8 atoms, 16 bands, 422 irreducible k-points): 31 s on 4 vCPUs (AMD EPYC).", "BoltzTraP2, band interpolation and search for valleys (8 atoms, 16 bands, 422 irreducible k-points): 25 s on 4 vCPUs (AMD EPYC).", "Together these used 2.5 vCPU-hours."]}}